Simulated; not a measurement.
{"step": "RuCp2* → Ru(cyclo[CCHCHCHCH])(Cp)* + H*", "covered_by": "CO*, 6 in the cell, or 3.8 a nm²", "abbreviations": {"Cp": "cyclopentadienyl, C5H5"}, "face": "Ru(0001)", "about": "Part of a network of reactions for the thermal atomic layer deposition of Ru on itself. The slab was cut from the crystal at rev-vdW-DF2's lattice (a = 2.711, c = 4.276 Å), and is 6.4 Å thick, with its lowest 50% of atoms held. In rev-vdW-DF2's tests of this slab with Cl, CO and an adatom, a finer k-mesh than the energies' moved an energy of adsorption by up to 0.01 eV (0.5%), a wider cell (where the site was the same) by 0.01 eV (0.6%), and more held layers by 0.07 eV (3.3%), where the percentages are of those energies' mean size.", "method": "Plane-wave PAW DFT in our DFT code. rev-vdW-DF2 made the structures and vibrations, from starts that learned potentials proposed, and r²SCAN+rVV10, optB88-vdW and RPBE are single points on those structures. optB88-vdW is close kin to rev-vdW-DF2, so their agreement shows little. RPBE has no dispersion, so it binds large fragments too weakly, to the slab and to each other. A star marks what is adsorbed. Energies are electronic, with no zero-point energy unless they say so. PET-MAD ran with D3 dispersion. The slab is Ru100, with its lowest 50 atoms held, in a cell of 1.59 nm² by 27.5 Å, with a dipole correction. Its k-mesh is 2×2 shifted for structures and 3×3 shifted for energies, which are extrapolated from a Gaussian smearing of 0.2 eV. Each energy had a search for lower electronic states. rev-vdW-DF2's also tested for a magnet, and the other methods have spin only where it found one. In a bond or a structure the slab's atoms are marked (s) and the layer's (l), and z is from the slab's highest atom under the layer alone. Atoms count as bonded within 1.22 times the sum of their covalent radii plus 0.1 Å, and hollows of different stacking aren't told apart. Wavenumbers are with the slab held still, so by the reduced mass the stretch of a bond to one of its atoms is too low, by up to about half where that atom is much the lighter. The layer is held still too, so the stretch of a heavy atom's bond to one of its light atoms can be several times too low. The layer's copies are spectators, and whatever the equation names is added to them. Every structure has that same count, which stay whole on the slab but are arranged anew, and its energy is taken against the layer alone, as its own search arranged it, which needn't be the lowest way. What is added can squeeze the spectators into the rest of a small cell, which can cost more than on a wide face at this coverage. Only a metal atom that is added, bare or in a complex, may bond to spectators, and not if one of its ligands is their like. Any other bond to one counts as another species, and so as another step. Whether such a layer would form, or last at a process's temperature, isn't tested here. Each reactant and product is at its lowest found, in a cell of its own with the whole layer. But RuCp2* was sought by landing the free molecule, so a lower form may lie behind a barrier. A path may pass through such a form, and the values still count from the given one.", "the_layer_alone_in_rev-vdW-DF2": {"copies_by_their_bonds": {"C to 1 Ru": 6}}, "search": "The learned potential PET-MAD began 18 scans and 40 guesses with the bonds half made, tried tops in 64 further arrangements of the spectators, and refined the lowest. DFT tried 3 of its lowest paths, and a lower one may exist. Moves between sites, of the spectators too, are taken to be faster than the step.", "known_errors": ["Against 15 barriers of small molecules on Ru, Rh, Ir and NiAl, derived from measurements (three are those of functionals that match molecular beams, one of them RPBE), the mean absolute error was 0.41 eV (46% of the mean size) in rev-vdW-DF2, 0.50 (55%) in r²SCAN+rVV10, 0.35 (39%) in optB88-vdW and 0.16 (18%) in RPBE. On average rev-vdW-DF2 put the 7 from the gas 0.56 eV (77%) too low, the 5 splittings on the surface 0.29 eV (31%) too low and the 3 recombinations 0.28 eV (22%) too high. In rev-vdW-DF2, 29 differences between them of over 0.2 eV (0.87 on average) were 58% off, and 86% had the right sign. So rev-vdW-DF2 missed our pass mark (0.2 eV and 25%, with differences under 50% off and 85% right in sign). RPBE met it. Trends between faces are barely tested. No measured case had a halogen, a precursor or a large ligand, or was on Mo or a silicide.", "In all 26 whole reactions that were checked against tabulated enthalpies (of metal halides, carbonyls and RuO₄), all four methods put the way from the gaseous precursor to the film too far uphill, by a mean 1.6 to 1.9 eV a molecule (47% to 57% of the mean size). Their spread doesn't show this error, and how it's shared among the steps is unknown.", "That check is of clean faces. Among spectators only two values were checked, water's binding among O on Ru and CO's barrier to burning among O on Rh (with 0.44 of a layer, against the measured 0.5), and the mean absolute error was 0.18 eV (20% of the mean size) in rev-vdW-DF2, 0.33 (37%) in r²SCAN+rVV10, 0.18 (21%) in optB88-vdW and 0.27 (30%) in RPBE. These are too few for a pass.", "A lower arrangement may exist. A fragment that is no step's reactant has seldom had such a start.", "Of 161 random states and tops on covered faces, a search twice as long from another seed found one lower by over 0.1 eV for 29 (18%), by 1.12 eV at most, and only a higher one for 25. It found one for 1 of the 2 that had none.", "In 14 random cases with no spin in the narrower cells, VASP's r²SCAN+rVV10 gave the saddles' heights over their two ends within 0.008 eV of this program's on average (1.0% of their mean size), and 0.04 eV at worst."], "outcome": "The top is a saddle that was converged on DFT's forces, with a negative curvature along its mode. DFT relaxations from its two sides gave the structures before and after it. Those could stop at 0.05 eV/Å, so either may be a shelf and no true minimum.", "top_above_the_reactants_eV": {"covered": {"rev-vdW-DF2": 0.33, "r²SCAN+rVV10": 0.37, "optB88-vdW": 0.34, "RPBE": 0.3, "range": "0.07 eV, 21% of their mean size (0.04 eV without RPBE)"}, "clean": {"rev-vdW-DF2": 0.27, "r²SCAN+rVV10": 0.28, "optB88-vdW": 0.31, "RPBE": 0.23}}, "top_above_the_free_molecule_eV": {"covered": {"rev-vdW-DF2": -1.12, "r²SCAN+rVV10": -1.41, "optB88-vdW": -1.1, "RPBE": 0.72, "range": "2.13 eV, 196% of their mean size (0.31 eV without RPBE)", "signs": "differ, but only by RPBE's"}, "clean": {"rev-vdW-DF2": -0.85, "r²SCAN+rVV10": -1.15, "optB88-vdW": -0.76, "RPBE": 0.75}}, "rise_of_the_top_from_the_clean_face_eV": {"rev-vdW-DF2": -0.27, "r²SCAN+rVV10": -0.26, "optB88-vdW": -0.35, "RPBE": -0.03, "range": "0.32 eV, 141% of their mean size (0.09 eV without RPBE)", "signs": "too near zero to tell"}, "rates": {"about": "By transition-state theory, at kT/h over the highest in free energy of the top and the two sides, with no tunnelling, diffusion or count of equivalent paths. Where two fragments meet, a constant is per site, and is to be multiplied by both coverages. The adsorbate's atoms vibrate harmonically on a rigid slab, with imaginary modes and those under 50 cm⁻¹ raised to that, which understates the entropy of what is loosely bound. They leave out the layer's own vibrations and the entropy of its arrangements. The products apart have no energy here, so no rise to them is counted.", "°C": [200, 300, 400], "forward": {"rev-vdW-DF2_zero_point_change_to_the_top_eV": -0.15, "rev-vdW-DF2_prefactor_over_the_top_at_300_°C_per_s": "6.5e+12", "log10_rate_constant_per_s": {"rev-vdW-DF2": [10.9, 11.2, 11.5], "r²SCAN+rVV10": [10.4, 10.9, 11.2], "optB88-vdW": [10.7, 11.1, 11.4], "RPBE": [11.1, 11.5, 11.7], "range": [0.7, 0.6, 0.5], "range_without_RPBE": [0.5, 0.3, 0.3]}}, "from_the_gas": {"about": "Of an ideal gas that is trapped at every collision, and then either leaves or takes this step, on 15 sites a nm². It assumes a free way to where the path begins, which may be a ready hole in the layer, so the real chance may be orders of magnitude lower.", "collisions_per_site_and_s_at_10_Pa": [5300.0, 4800.0, 4500.0], "log10_chance_per_collision_if_the_way_in_is_free": {"rev-vdW-DF2": [0.0, 0.0, 0.0], "r²SCAN+rVV10": [0.0, 0.0, 0.0], "optB88-vdW": [0.0, 0.0, 0.0], "RPBE": [-10.0, -8.8, -7.8], "range": [10.0, 8.8, 7.8], "range_without_RPBE": [0.0, 0.0, 0.0]}}}, "in_rev-vdW-DF2": {"apart": {"RuCp2*": "C to 1 Ru (×4)", "H*": "H to 3 Ru"}, "along_the_path": {"before": {"eV_against_the_top_on_the_structures_mesh": -0.13, "parting_C12–H13_Å": 1.19, "bonded": "C to 1 Ru (×3); H to 1 Ru"}, "top": {"eV_against_the_top_on_the_structures_mesh": 0.0, "parting_C12–H13_Å": 1.53, "bonded": "C to 3 Ru; H to 1 Ru; C to 1 Ru (×2)"}, "after": {"eV_against_the_top_on_the_structures_mesh": -0.76, "parting_C12–H13_Å": 2.95, "bonded": "C to 3 Ru; H to 3 Ru; C to 1 Ru (×2)"}}, "at_the_top": {"bonds_to_the_slab_Å": {"C12–Ru(s)": [2.08, 2.45, 2.45], "H13–Ru(s)": [1.71], "C14–Ru(s)": [2.46], "C20–Ru(s)": [2.49]}, "own_bonds_Å": {"Ru1–C2": 2.18, "Ru1–C4": 2.17, "C2–C4": 1.44, "Ru1–C6": 2.19, "C4–C6": 1.43, "Ru1–C8": 2.21, "C6–C8": 1.43, "Ru1–C10": 2.2, "C2–C10": 1.43, "C8–C10": 1.43, "Ru1–C12": 2.23, "Ru1–C14": 2.19, "C12–C14": 1.49, "Ru1–C16": 2.19, "C14–C16": 1.44, "Ru1–C18": 2.19, "C16–C18": 1.42, "Ru1–C20": 2.2, "C12–C20": 1.49, "C18–C20": 1.44}, "bader_charge_e": 0.04, "bader_charges_e": {"Ru1": 0.65, "C2": -0.1, "C4": -0.1, "C6": -0.09, "C8": -0.09, "C10": -0.09, "C12": -0.32, "C14": -0.21, "C16": -0.09, "C18": -0.09, "C20": -0.2}, "work_function_eV": {"the_layer_alone": 5.92, "with_it": 4.83}, "wavenumbers_cm-1": "746i 33 38 50 62 68 137 138 192 197 327 370 375 398 400 435 443 513 546 585 588 718 734 783 785 814 817 818 823 835 842 877 891 900 931 987 994 1002 1039 1042 1046 1052 1053 1101 1226 1241 1279 1342 1344 1348 1377 1399 1400 1512 3059 3068 3134 3135 3145 3148 3149 3156 3160", "to_the_nearest_spectators_Å": ["H17–O(l) 2.55", "H19–O(l) 2.56", "H11–O(l) 2.58"], "structure_Å": "Ru1 0.00 0.00 3.79; C2 0.99 0.88 5.52; H3 1.92 0.50 5.94; C4 -0.33 0.46 5.89; H5 -0.58 -0.30 6.63; C6 -1.27 1.21 5.10; H7 -2.35 1.13 5.14; C8 -0.52 2.09 4.26; H9 -0.94 2.79 3.54; C10 0.87 1.89 4.52; H11 1.70 2.40 4.03; C12 0.04 -0.53 1.62; H13 0.02 1.00 1.65; C14 -1.14 -1.14 2.31; H15 -2.18 -0.81 2.21; C16 -0.67 -2.04 3.33; H17 -1.30 -2.64 3.97; C18 0.76 -2.01 3.35; H19 1.40 -2.59 4.00; C20 1.22 -1.10 2.33; H21 2.24 -0.74 2.24; Ru(s) -1.31 -1.64 -0.10; Ru(s) 1.39 -1.64 -0.09; Ru(s) 0.04 0.72 -0.04; O(l) -3.00 -4.29 3.01; O(l) 3.08 -4.26 3.01; O(l) 4.01 3.03 3.05"}}, "notes": ["In RPBE the reactant lies above the free molecule at this structure, so barriers and rates from that state mean little there."], "doubts": ["The barrier to getting through the layer from the gas has no estimate here, and may be what limits this step."], "run_times": ["a search for a fragment's layers with the learned potential PET-MAD (162 atoms): 6,387 s on 16 vCPUs (Intel Xeon).", "anneals by molecular dynamics, and relaxations with a learned potential, and not DFT (112 atoms): 91 s on one shared H100.", "relaxations with a learned potential, and not DFT (112 atoms): 1 s on one shared H100.", "rev-vdW-DF2 relaxation of a slab in our DFT code, 4 runs (112 atoms): 231 to 380 s each on 16 vCPUs (AMD EPYC, Intel Xeon).", "rev-vdW-DF2 single point on a slab in our DFT code, with a search for lower electronic states, 4 runs (112 to 133 atoms): 101 to 1,570 s each on 16 vCPUs (AMD EPYC, Intel Xeon).", "a search for a fragment's poses with the learned potential PET-MAD (121 atoms): 428 s on 16 vCPUs (AMD EPYC).", "a search for a step's saddles with the learned potential PET-MAD, 2 runs (121 to 133 atoms): 921 to 1,082 s each on 16 vCPUs (AMD EPYC).", "a search for a fragment's poses among spectators with the learned potential PET-MAD (133 atoms): 555 s on 16 vCPUs (AMD EPYC).", "rev-vdW-DF2 search for a saddle and its ends in our DFT code, with the learned potential PET-MAD choosing the steps (133 atoms): 2,746 s on 16 vCPUs (Intel Xeon).", "r²SCAN+rVV10 single point on a slab in our DFT code, with a search for lower electronic states, 2 runs (112 to 133 atoms): 564 to 1,492 s each on 16 vCPUs (Intel Xeon).", "optB88-vdW single point on a slab in our DFT code, with a search for lower electronic states, 2 runs (112 to 133 atoms): 188 to 205 s each on 16 vCPUs (Intel Xeon).", "RPBE single point on a slab in our DFT code, with a search for lower electronic states, 2 runs (112 to 133 atoms): 74 to 226 s each on 16 vCPUs (AMD EPYC, Intel Xeon).", "rev-vdW-DF2 force constants of an adsorbate by finite differences in our DFT code, 4 runs (133 atoms): 1,970 to 4,977 s each on 16 vCPUs (Intel Xeon)."]}